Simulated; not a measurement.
{"formula": "Ge4Te3Se", "space_group": "R3m", "property": "surface energy and band edges", "of": {"face": "(1 0 -1 4)", "terminations": ["half a plane of Te, with 2 Ge at 0.34 Å beneath it as cut", "half a plane of Te, with Se at 0.13 Å beneath it as cut"]}, "method": {"name": "r²SCAN+rVV10 on a slab, with HSE06 for the band edges that are marked so", "program": "dft", "known_error": "We haven't tested such a face's values against measurement."}, "notes": ["The cut leaves half of one plane on each side, and a face that ends in a whole plane can have very different values.", "The cut breaks 14.3 Ge–Te (2.79 to 3.19 Å) bonds per nm², for the two new faces together.", "The slab's two sides differ, so its energy and stress are their means, and any pair of numbers is in the order of the terminations.", "The slab is bare and stoichiometric. A learned potential (PET-OMat) chose its cut and starting positions, from which r²SCAN+rVV10 relaxed it, with its middle held. A reconstruction may have been missed.", "The remaining notes are on the crystal's structure and ground state.", "The ground state's two gaps alone don't show whether spin–orbit coupling has inverted the bands."], "caution": "Some of these results are doubtful; see the notes after them.", "values": {"mean_surface_energy_J_per_m2": 0.38, "ionisation_energy_eV": null, "electron_affinity_eV": null, "mean_tensile_surface_stress_averaged_over_directions_N_per_m": 0.3, "outer_atoms_move_out_from_slab_middle_A": [{"Te": -0.12}, {"Te": -0.02}]}, "structure": {"cell": {"a": 8.236, "c": 10.785}, "sites": [["Ge", "3a", 0, 0, 0], ["Ge", "9b", 0.1575, 0.8425, 0.3335], ["Te", "9b", 0.1664, 0.8336, 0.802], ["Se", "3a", 0, 0, 0.4559]], "relaxed_in": "r²SCAN+rVV10", "starting_structure": "an ordered model of a disordered alloy, made by putting other elements into a structure from the Materials Project or the Crystallography Open Database and relaxing it with the learned potential PET-OMat", "slab": {"atoms": 112, "thickness_A": 17.7, "surface_cell": {"a": 10.17, "b": 16.47, "gamma": 90.0}}}, "ground_state": {"method": "r²SCAN+rVV10", "program": "dft", "energy_above_hull_meV_per_atom": 47, "magnetic_order": "none"}, "notes_on_the_results": {"notes": ["Once relaxed, the slab seems to have an electric field inside, which tilts its levels from one face to the other. So its levels are unreliable, and aren't given as values.", "The values leave out spin–orbit coupling, which takes the crystal's gap from 0.33 to 0.27 eV, and can move both band edges. If it inverts the bands, the real face may have states that cross the gap.", "Another cut of this face, which the learned potential puts about as low or lower, wasn't calculated to the end or failed a check.", "The remaining notes are on the crystal's structure and ground state.", "In r²SCAN+rVV10, a gap as narrow as this crystal's is often half the real one, or less."]}, "run_times": {"this_property": ["The learned potential PET-OMat, first guess at the structure, which DFT may not use (8 atoms): 7 s on 4 vCPUs (Intel Xeon).", "The learned potential PET-OMat, screening and relaxations of candidate slabs, 5 runs (at most 128 atoms): from 37 s (1 face) to 2.8 min (12 faces) on 16 vCPUs, summing to 6.0 min.", "r²SCAN+rVV10 single point, 26 runs: from 9 s (16 atoms, 96 k-points) to 7.2 min (112 atoms, 24 k-points, cell with vacuum) on 16 vCPUs (AMD EPYC), summing to 34 min.", "r²SCAN+rVV10 single point, 5 runs: from 18 s (8 atoms, 150 k-points) to 31 s (24 atoms, 6 k-points, cell with vacuum) on 4 vCPUs (AMD EPYC), summing to 1.9 min.", "r²SCAN+rVV10 relaxation in a fixed cell, 4 runs (cell with vacuum): from 41 s (24 atoms, 12 k-points, 6 steps) to 5.4 min (112 atoms, 6 k-points, 6 steps) on 16 vCPUs (AMD EPYC), summing to 10 min.", "r²SCAN+rVV10 single point with band energies, 2 runs (cell with vacuum): 1.9 min (40 atoms, 20 k-points, bands at 29 k-points) and 7.0 min (112 atoms, 6 k-points, bands at 14 k-points) on 16 vCPUs (AMD EPYC).", "r²SCAN+rVV10 single point with band energies, 2 runs (8 atoms, bands at 1 k-point): 8 s (108 k-points) and 9 s (80 k-points) on 4 vCPUs (AMD EPYC).", "HSE06 single point with band energies (8 atoms, 80 k-points, bands at 4 k-points): 32 s on 16 vCPUs (AMD EPYC).", "HSE06 single point (24 atoms, 6 k-points, cell with vacuum): 9.0 min on 16 vCPUs (AMD EPYC).", "HSE06 single point (80 atoms, 2 k-points, cell with vacuum): 37 min on 32 vCPUs (Intel Xeon).", "Together these used 38 vCPU-hours.", "These runs were for 8 cuts of its faces together."]}}